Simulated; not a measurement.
{"formula": "ZnInSbF6", "space_group": "P3", "property": "Bader charges", "method": {"name": "r²SCAN+rVV10, with Bader's analysis of the density", "program": "our DFT code", "known_error": "In our tests on over 100 crystals, our DFT code's and VASP's mean charges of an element differed by 0.01 e in the median, and by about 0.3 e at most, in perchlorates, where our DFT code's match a calculation with all the electrons."}, "notes": ["A Bader charge is not an oxidation state: in a salt it's usually smaller, and in an alloy it also counts how the atoms share the space.", "Our own script averages the atoms' charges, and gives any maximum of the density on a bond between two like atoms of a non-metal or metalloid to those atoms.", "The values leave out spin–orbit coupling.", "The remaining notes are on the crystal's structure and ground state.", "The gap of a halide in r²SCAN+rVV10 is typically 25 to 35% too narrow, by our tests.", "With spin–orbit coupling a gap in r²SCAN+rVV10 is usually too narrow, so it needn't be nearer the real one than the gap without."], "values": {"mean_charges_e": {"Zn": 1.51, "In": 0.97, "Sb": 2.22, "F": -0.78}, "mean_basin_volumes_Å3": {"Zn": 9.1, "In": 27.0, "Sb": 18.5, "F": 15.0}}, "structure": {"cell": {"a": 5.741, "c": 5.088}, "sites": [["Zn", "1a", 0, 0, 0], ["In", "1b", "1/3", "2/3", 0.5223], ["Sb", "1c", "2/3", "1/3", 0.0542], ["F", "3d", 0.0691, 0.3302, 0.19], ["F", "3d", 0.3623, 0.2348, 0.794]], "relaxed_in": "r²SCAN+rVV10", "starting_structure": "a calculated one from the Alexandria database"}, "ground_state": {"method": "r²SCAN+rVV10", "program": "our DFT code", "energy_above_hull_meV_per_atom": 199, "magnetic_order": "none"}, "run_times": {"this_property": ["Our DFT code, r²SCAN+rVV10 single point with Bader charges (9 atoms, 324 k-points): 26 s on 4 vCPUs (AMD EPYC)."]}}